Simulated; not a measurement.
{"formula": "CaAu6Bi2", "space_group": "P3m1", "property": "Mössbauer parameters", "of": {"nucleus": "197Au"}, "method": {"name": "r²SCAN", "program": "dft", "known_error": "Those of linear gold(I) were 11 to 38% too small, and those of square-planar gold(III) up to 1.9 mm/s off, most of all where the measured one is near zero."}, "notes": ["Spin–orbit coupling is left out, which can move the gradients at and beside Au and Bi. In our tests it moved some heavy elements' by next to nothing, and Bi's in Bi₂Se₃ by over half."], "structure": {"cell": {"a": 5.653, "c": 13.922}, "sites": [["Ca", "1a", 0, 0, 0], ["Ca", "1b", "1/3", "2/3", 0.3296], ["Au", "1a", 0, 0, 0.3724], ["Au", "1b", "1/3", "2/3", 0.7087], ["Au", "1c", "2/3", "1/3", 0.0416], ["Au", "3d", 0.1678, 0.8322, 0.5381], ["Au", "3d", 0.5, 0.5, 0.8766], ["Au", "3d", 0.8333, 0.1667, 0.2088], ["Bi", "1a", 0, 0, 0.7428], ["Bi", "1b", "1/3", "2/3", 0.0831], ["Bi", "1c", "2/3", "1/3", 0.4266], ["Bi", "1c", "2/3", "1/3", 0.6692]], "relaxed_in": "r²SCAN", "starting_structure": "a calculated one from the Materials Project"}, "values": {"sites": {"Au1": {"isomer_shift_mm_per_s": null, "quadrupole_splitting_mm_per_s": -2.8, "Vzz_1e21_V_per_m2": -26.4, "asymmetry": 0, "Vzz_axis": "along c"}, "Au2": {"isomer_shift_mm_per_s": null, "quadrupole_splitting_mm_per_s": -2.54, "Vzz_1e21_V_per_m2": -24.0, "asymmetry": 0, "Vzz_axis": "along c"}, "Au3": {"isomer_shift_mm_per_s": null, "quadrupole_splitting_mm_per_s": -2.61, "Vzz_1e21_V_per_m2": -24.6, "asymmetry": 0, "Vzz_axis": "along c"}, "Au4": {"isomer_shift_mm_per_s": null, "quadrupole_splitting_mm_per_s": -2.63, "Vzz_1e21_V_per_m2": -24.7, "asymmetry": 0.19, "Vzz_axis": "at 34° to its shortest bond (to Au)"}, "Au5": {"isomer_shift_mm_per_s": null, "quadrupole_splitting_mm_per_s": -2.77, "Vzz_1e21_V_per_m2": -25.9, "asymmetry": 0.23, "Vzz_axis": "at 33° to its shortest bond (to Au)"}, "Au6": {"isomer_shift_mm_per_s": null, "quadrupole_splitting_mm_per_s": -2.63, "Vzz_1e21_V_per_m2": -24.7, "asymmetry": 0.1, "Vzz_axis": "at 34° to its shortest bond (to Au)"}}}, "ground_state": {"method": "r²SCAN", "program": "dft", "energy_above_hull_meV_per_atom": 28, "magnetic_order": "none"}, "notes_on_the_results": {"notes": ["The parameters are for atoms at rest. Velocities are for the γ ray of 77.3 keV. The splitting has the sign of eQVzz, for the ground level's tabulated quadrupole moment Q of +547 mb (Stone, IAEA, INDC(NDS)-0833, 2021). A site's number counts its element's sites in the structure's order.", "At Au1 the isomer shift comes out as +1.20 mm/s.", "At Au2 the isomer shift comes out as +0.53 mm/s.", "At Au3 the isomer shift comes out as +1.06 mm/s.", "At Au4 the isomer shift comes out as +0.61 mm/s.", "At Au5 the isomer shift comes out as +1.00 mm/s.", "At Au6 the isomer shift comes out as +1.27 mm/s.", "By Löwdin's projections in the DFT code, Au1's d orbitals hold 9.73 electrons, and dxy + dx²−y² − (dxz + dyz)/2 − dz² is +0.02, with z along the axis of Vzz; Au5's d orbitals hold 9.74 electrons, and dxy + dx²−y² − (dxz + dyz)/2 − dz² is +0.02, with z along the axis of Vzz; Au6's d orbitals hold 9.73 electrons, and dxy + dx²−y² − (dxz + dyz)/2 − dz² is +0.02, with z along the axis of Vzz. These counts move charge from anions to cations, so they compare only between sites with like neighbours, and to about 0.03 electron. A positive imbalance makes Vzz more positive, but uneven p orbitals, which aren't counted, often outweigh it.", "The isomer shift is against a source in Pt, from the density at the nucleus by a straight line that is fitted to the measured shifts of 12 sites. It misses those by nearly a fifth of their range, so the shift isn't given as a value."]}, "run_times": {"this_property": ["r²SCAN single point with electric field gradients (18 atoms, 605 k-points): 4.1 min on 4 vCPUs (Intel Xeon).", "r²SCAN single point with electric field gradients on a coarser k-mesh as a check (18 atoms, 243 k-points): 99 s on 4 vCPUs (Intel Xeon).", "r²SCAN single point (18 atoms, 243 k-points): 19 s on 16 vCPUs (AMD EPYC).", "Together these used 28 vCPU-minutes."]}}